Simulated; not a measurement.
{"title": "SbH* → Sb* + H*, bridging neighbouring atoms of two dimers in one row (Ge and Ge) on Si(001)-2×1, with its top layer of Ge", "sort": "decomposition of an adsorbed fragment", "process": "epitaxy on Si from the vapour, or its doping, pretreatment or contamination", "equation": "SbH* → Sb* + H*", "surface": "Si(001)-2×1, with its top layer of Ge: rows of dimers, eight to a cell. It is clean but for the reacting site. The site is neighbouring atoms of two dimers in one row (Ge and Ge), which the group bridges. In the equation, * marks a group on the surface.", "series": [{"series": "decomposition of an adsorbed fragment, as the reaction changes (crystal: Si; face: (001)-2×1; cover of the other sites: none; top layers: with its top layer of Ge; bridging neighbouring atoms of two dimers in one row (Ge and Ge))", "what_changes": "the reaction", "here": "SbH* → Sb* + H*"}, {"series": "decomposition of an adsorbed fragment, as the site changes (reaction: SbH* → Sb* + H*; crystal: Si; face: (001)-2×1; cover of the other sites: none; top layers: with its top layer of Ge)", "what_changes": "the site", "here": "bridging neighbouring atoms of two dimers in one row (Ge and Ge)"}, {"series": "decomposition of an adsorbed fragment, as the top layers change (reaction: SbH* → Sb* + H*; crystal: Si; face: (001)-2×1; cover of the other sites: none; site: neighbouring atoms of two dimers in one row, bridged)", "what_changes": "the top layers", "here": "with its top layer of Ge, bridging neighbouring atoms of two dimers in one row (Ge and Ge)"}], "method": {"slab": "The slab has 7 atomic layers, and was built at the bulk's r²SCAN+rVV10 lattice constants. Its lowest two layers are held, as is the underside's ending of H. The top's reconstruction and cover were chosen, and weren't tested against others. For this record DFT relaxed all but the 64 held atoms of the slab's 146 (Ge₁₆Si₉₆SbH₃₃), in a periodic cell of 15.37 by 15.37 Å at 90° (2.36 nm²) that is 25 Å high. Any DFT that went into making the slab beforehand, as for its lattice constants, was done in our DFT code, another plane-wave PAW code.", "dft": "Plane-wave PAW DFT in VASP 6.6.1, with a cutoff of 500 eV, the single k-point (0.25, 0.25), Gaussian smearing of 0.02 eV and a dipole correction. The PAW datasets are VASP's Ge_d, H_GW, Sb_GW and Si, whose projectors are applied in real space on slabs. Structures were converged on r²SCAN+rVV10's own forces, to 0.03 eV/Å unless a doubt says otherwise, by our optimiser, in which a learned potential only chooses the next point. Each energy is then a single point from a fresh start, with its total moment held at a whole number. Where a closed shell on a slab had orbitals that polarise easily, or a narrow gap, a start with opposed moments was tried too, and a triplet if that won, if the gap was narrow or, in r²SCAN+rVV10, if one atom had filled and empty levels close together. A molecule with a small gap was tried at other total moments. Other methods began from r²SCAN+rVV10's moments, and on a slab kept an open shell's total. The lowest state is given, and that search can miss a lower one. The values in HSE06-D3(BJ), rev-vdW-DF2 and RPBE are such single points on r²SCAN+rVV10's structures, and not those methods' own minima or saddles. RPBE has no dispersion term, so can put a state that dispersion binds, as it does a large adsorbed molecule, far too high. Short launches in RPBE start each run, seed its spins, and print the charges of r²SCAN+rVV10's orbitals, which they then hold still. Their energies and forces, of which VASP can warn, aren't used.", "search": "Paths were searched with the potential PET-MAD (PET-MAD-S 1.6, learned from r²SCAN without spin), with D3(BJ) added. From 4 choices of reacting atoms it relaxed 98 poses with the bonds half made, tried to climb from 4 of them to saddles, and drove the bonds from 10 other starts, and found 10 paths, repeats included. The choices were of these sorts: the group's H moves to a surface Ge atom that is bonded to its site; the group's H moves to a surface Ge atom that is three or more bonds from its site. 3 of the lowest paths were then tried in DFT. The record gives one that runs downhill from the gas if there is one, and otherwise the lowest, preferring those without side reactions. Each saddle has a negative curvature in DFT, and was followed down on both sides. A lower path, or another reaction altogether, may exist.", "zero_point_terms": "They are harmonic, from the vibrations of 7 atoms at and around the reacting bonds, with all the others held. Each is for r²SCAN+rVV10's own states, and needn't suit a method whose value is between others. DFT's are from central differences of 0.03 Å, which soften the turning of an X–H, so that a free H₂'s or HF's reads up to about 200i cm⁻¹. "}, "known_errors": ["This sort of step missed our check against measurements. Against a barrier that we estimated from the measured lifetime of SiH₃ on Si(001) and an assumed prefactor, with zero-point terms added and the lowest of our mechanisms, r²SCAN+rVV10 was 0.34 eV too low (36% of its size). On the same structures the error was 0.34 eV (37%) in HSE06-D3(BJ), 0.53 eV (56%) in rev-vdW-DF2, 0.40 eV (43%) in RPBE. These checks, and any counts of repeated searches, are from calculations in our DFT code, another code. On our DFT code's structures for 81 cases, VASP's barriers and energies differed from that code's by a mean 0.016 eV in r²SCAN+rVV10 (1.4% of their mean size), by 0.009 eV or less in HSE06-D3(BJ) and RPBE (under 1%), and by 0.031 eV in rev-vdW-DF2 (3%). In the 38 quickest of 64 cases that were repeated whole, r²SCAN+rVV10's values differed by a median 0.013 eV (1%). But three of those searches ended with another path or site, and had values up to fourfold, or 1.5 eV, apart.", "In 94 random steps of this kind, a second search with two to four times the tries found a path more than 0.1 eV lower, or one with no barrier, in 6, where barriers averaged 1.0 eV. Six slower ones hadn't ended, and neither search can find a mechanism that wasn't among its routes.", "In our DFT code, a finer k-mesh moved barriers and reaction energies by under 0.01 eV on average (under 1%), and by 0.17 eV at most.", "Energies are electronic ones, extrapolated to no smearing, with no zero-point, thermal or entropy terms and no spin–orbit coupling. They hold for this slab and coverage, and the slab's size wasn't varied for this case."], "doubts": ["Some of these results are doubtful; see the notes after them."], "reacting_bonds": {"site_and_mechanism": "the group's H moves to a surface Ge atom that is bonded to its site", "bonds_to_form": ["H146–Ge16"], "bonds_to_break": ["Sb145–H146"]}, "outcome": "One saddle was found on the path.", "values": [{"quantity": "barrier", "definition": "The energy of the saddle less that of the surface before the step. The path itself starts 0.15 eV above the latter, and no barrier between those two was calculated.", "eV": {"r²SCAN+rVV10": 0.68, "HSE06-D3(BJ)": 0.78, "rev-vdW-DF2": 0.46, "RPBE": 0.54}, "agreement": "The slab's 3 methods with dispersion span 0.32 eV, or 47% of r²SCAN+rVV10's value.", "zero_point_term_to_add_eV": {"r²SCAN+rVV10": -0.06}}, {"quantity": "reverse barrier", "definition": "The energy of the saddle less that of the path's end.", "eV": {"r²SCAN+rVV10": 0.92, "HSE06-D3(BJ)": 0.93, "rev-vdW-DF2": 0.75, "RPBE": 0.78}, "agreement": "The slab's 3 methods with dispersion span 0.18 eV, or 20% of r²SCAN+rVV10's value.", "zero_point_term_to_add_eV": {"r²SCAN+rVV10": -0.09}}, {"quantity": "reaction energy", "definition": "The energy of the path's end less that of the surface before the step. It's negative where the step releases energy. The product is the minimum in which this path ends, and may not be the lowest.", "eV": {"r²SCAN+rVV10": -0.23, "HSE06-D3(BJ)": -0.15, "rev-vdW-DF2": -0.3, "RPBE": -0.24}, "agreement": "The slab's 3 methods with dispersion agree on the sign, and span 0.15 eV, or 65% of r²SCAN+rVV10's value. RPBE, without dispersion, has the same sign as r²SCAN+rVV10.", "zero_point_term_to_add_eV": {"r²SCAN+rVV10": 0.03}}, {"quantity": "reaction energy to the lowest product found", "definition": "The same equation's energy, to the lowest product of a separate search over sites and conformers, which a learned potential proposed and DFT relaxed. No path to that product was calculated. This case's series take this value. Its route or site, before it relaxed: the group's H moves to a surface Ge atom that is bonded to its site. In it Ge12 is bonded to H146, Si28, Si24 and Ge11; Sb145 is bonded to Si27, Ge11 and Ge15; H146 is bonded to Ge12.", "eV": {"r²SCAN+rVV10": -0.84, "HSE06-D3(BJ)": -0.89, "rev-vdW-DF2": -0.95, "RPBE": -0.87}, "agreement": "The slab's 3 methods with dispersion agree on the sign, and span 0.11 eV, or 13% of r²SCAN+rVV10's value. RPBE, without dispersion, has the same sign as r²SCAN+rVV10."}], "rate_constants": {"about": "log₁₀ of rates in s⁻¹ over one saddle at one site, by harmonic transition-state theory. Each takes its method's energies, and r²SCAN+rVV10's quantum vibrations of the atoms that the zero-point terms cover, with those under 50 cm⁻¹ raised to that. The spread is that of the methods with dispersion. It isn't the whole error, since tunnelling, other paths, anharmonic motion and the other atoms' entropy are left out. None is given where a barrier is too low for the theory, or from a molecule that the method binds by under 3kT. They haven't been checked against measurements, and aren't rates of growth or etching.", "tables": [{"of": "From the surface before the step over the saddle.", "rates": [{"celsius": 400, "log10_per_second": {"r²SCAN+rVV10": 8.0, "HSE06-D3(BJ)": 7.3, "rev-vdW-DF2": 9.7, "RPBE": 9.0}, "spread_in_decades": 2.4}, {"celsius": 600, "log10_per_second": {"r²SCAN+rVV10": 9.1, "HSE06-D3(BJ)": 8.5, "rev-vdW-DF2": 10.4, "RPBE": 9.9}, "spread_in_decades": 1.9}, {"celsius": 800, "log10_per_second": {"r²SCAN+rVV10": 9.8, "HSE06-D3(BJ)": 9.3, "rev-vdW-DF2": 10.8, "RPBE": 10.4}, "spread_in_decades": 1.5}, {"celsius": 1000, "log10_per_second": {"r²SCAN+rVV10": 10.3, "HSE06-D3(BJ)": 9.9, "rev-vdW-DF2": 11.2, "RPBE": 10.8}, "spread_in_decades": 1.3}]}, {"of": "Backwards from the path's end over the saddle. ", "rates": [{"celsius": 400, "log10_per_second": {"r²SCAN+rVV10": 6.7, "HSE06-D3(BJ)": 6.6, "rev-vdW-DF2": 7.9, "RPBE": 7.7}, "spread_in_decades": 1.3}, {"celsius": 600, "log10_per_second": {"r²SCAN+rVV10": 8.2, "HSE06-D3(BJ)": 8.1, "rev-vdW-DF2": 9.1, "RPBE": 9.0}, "spread_in_decades": 1.0}, {"celsius": 800, "log10_per_second": {"r²SCAN+rVV10": 9.1, "HSE06-D3(BJ)": 9.1, "rev-vdW-DF2": 9.9, "RPBE": 9.8}, "spread_in_decades": 0.8}, {"celsius": 1000, "log10_per_second": {"r²SCAN+rVV10": 9.8, "HSE06-D3(BJ)": 9.7, "rev-vdW-DF2": 10.4, "RPBE": 10.3}, "spread_in_decades": 0.7}]}]}, "notes": ["HSE06-D3(BJ)'s exact exchange is on VASP's coarser grid (PRECFOCK = Fast). "], "states": {"about": "All of these are r²SCAN+rVV10's, unless a key names another method. An atom's number is its place in the cell, and a bonded neighbour is any atom within about 1.3 times the sum of the covalent radii, which at a saddle can be a mere contact. Energies count from the surface before the step, with any arriving gas far away. An imaginary wavenumber is from DFT's curvature along a direction that the optimiser's model gave, so its size is roughly a lower limit. Stiff vibrations are the harmonic ones above 1300 cm⁻¹, of the atoms around the reacting bonds alone. An atom's moment is that within its Voronoi cell. A slab's gap and edges are those of the whole thin slab at its k-points, surface states and underside included, so they aren't the material's own. Those points omit Γ, so they can overstate even the slab's gap, and serve only to compare states. The dipole is the whole cell's, and is positive where its positive end is on top. Bader's charges are left out where their basins were doubtful, and on a slab with covalent bonds between like atoms, where their signs can mislead. Hirshfeld's are on another scale, and are usually several times smaller. ", "in_order": [{"state": "the surface before the step", "is": "a minimum", "energy_eV": 0.0, "lengths_Å": {"H146–Ge16": 5.36, "Sb145–H146": 1.73}, "stiff_vibrations_per_cm": [1877], "bonded_neighbours_Å": {"Ge16": "Si32 2.38, Si28 2.39, Ge15 2.52", "Sb145": "H146 1.73, Ge11 2.74, Ge15 2.75", "H146": "Sb145 1.73"}, "hirshfeld_charges_e": {"Ge16": 0.01, "Sb145": 0.15, "H146": -0.07}, "moments_muB": {"cell": 0.0, "Ge12": 0.56, "Ge16": -0.55}, "gap_eV": {"r²SCAN+rVV10": 0.69, "HSE06-D3(BJ)": 1.03}, "band_edges_from_the_vacuum_eV": {"r²SCAN+rVV10": {"highest_filled": -5.05, "lowest_empty": -4.36}, "HSE06-D3(BJ)": {"highest_filled": -5.15, "lowest_empty": -4.12}}, "dipole_e_Å": 0.05}, {"state": "the path's start", "is": "a minimum", "energy_eV": 0.15, "lengths_Å": {"H146–Ge16": 3.99, "Sb145–H146": 1.72}}, {"state": "the saddle", "is": "a saddle", "energy_eV": 0.68, "lengths_Å": {"H146–Ge16": 1.93, "Sb145–H146": 1.92}, "angles_deg": {"Sb145–H146–Ge16": 120}, "imaginary_wavenumber_per_cm": 229, "bonded_neighbours_Å": {"Ge16": "H146 1.93, Si28 2.38, Si32 2.41, Ge15 2.46", "Sb145": "H146 1.92, Ge15 2.74, Ge11 2.80", "H146": "Sb145 1.92, Ge16 1.93"}, "hirshfeld_charges_e": {"Ge16": 0.07, "Sb145": 0.18, "H146": -0.07}, "gap_eV": {"r²SCAN+rVV10": 0.56, "HSE06-D3(BJ)": 0.81}, "dipole_e_Å": 0.07}, {"state": "the path's end", "is": "a minimum", "energy_eV": -0.23, "lengths_Å": {"H146–Ge16": 1.54, "Sb145–H146": 3.56}, "stiff_vibrations_per_cm": [2048], "bonded_neighbours_Å": {"Ge16": "H146 1.54, Si28 2.36, Si32 2.36, Ge15 2.48", "Sb145": "Ge11 2.65, Ge12 2.87, Ge15 2.89", "H146": "Ge16 1.54"}, "hirshfeld_charges_e": {"Ge16": 0.03, "Sb145": 0.13, "H146": -0.07}, "gap_eV": {"r²SCAN+rVV10": 0.57, "HSE06-D3(BJ)": 0.91}, "dipole_e_Å": 0.04, "other_bonds_since_the_reactants": "Ge12–Sb145 formed"}]}, "structures": {"about": "Positions in Å of the reacting groups and the atoms that hold them, with the vacuum along +z. The slab is periodic in its plane, so two bonded atoms may be printed a cell apart. The minima and saddles are r²SCAN+rVV10's.", "the path's start": "Ge11 8.50 7.90 15.04; Ge12 11.04 7.65 15.40; Ge15 8.21 11.40 14.99; Ge16 10.66 11.40 14.58; Si28 11.50 9.37 13.75; Si32 11.47 13.45 13.74; Sb145 7.48 9.61 16.93; H146 8.98 9.69 17.77", "the saddle": "Ge11 8.62 7.93 14.99; Ge12 11.10 7.68 15.18; Ge15 8.21 11.44 14.87; Ge16 10.67 11.37 14.74; Si28 11.46 9.43 13.62; Si32 11.49 13.44 13.81; Sb145 8.79 9.85 17.02; H146 10.51 10.47 16.43", "the path's end": "Ge11 8.30 7.75 14.76; Ge12 10.76 7.86 15.01; Ge15 8.49 11.27 15.11; Ge16 10.95 11.52 14.91; Si28 11.45 9.63 13.60; Si32 11.49 13.48 13.70; Sb145 9.02 9.08 16.93; H146 11.60 11.45 16.31"}, "notes_on_the_results": {"doubts": ["A further relaxation, which began with an unpaired electron on each lone dangling bond, lowered the surface before the step by 0.12 eV in r²SCAN+rVV10, and the values use that form. The way to it wasn't calculated, and any other state with two such bonds may be too high by about as much."]}, "run_times": ["relaxations with the learned potential PET-MAD and D3(BJ) (146 atoms): 71 s on 8 vCPUs (AMD EPYC).", "r²SCAN+rVV10 relaxation in VASP, with the learned potential PET-MAD choosing the steps, 7 runs (146 to 148 atoms): 960 to 4,313 s each on 32 vCPUs (AMD EPYC, Intel Xeon).", "r²SCAN+rVV10 single point in VASP, after a rough start in RPBE, 9 runs (146 atoms): 2,020 to 4,299 s each on 32 vCPUs (AMD EPYC, Intel Xeon).", "search for the step's paths with the learned potential PET-MAD and D3(BJ) (146 atoms): 1,495 s on 16 vCPUs (AMD EPYC).", "r²SCAN+rVV10 search for saddles and their ends in VASP, with the learned potential PET-MAD choosing the steps (146 atoms): 10,229 s on 32 vCPUs (AMD EPYC).", "rev-vdW-DF2 single point in VASP, after a rough start in RPBE (146 atoms): 584 s on 32 vCPUs (AMD EPYC).", "RPBE single point in VASP, after a rough start in RPBE (146 atoms): 893 s on 32 vCPUs (Intel Xeon).", "HSE06-D3(BJ) single point in VASP, after a rough start in RPBE, 4 runs (146 atoms): 4,570 to 8,627 s each on 32 vCPUs (AMD EPYC, Intel Xeon).", "rev-vdW-DF2 single point in VASP, after a rough start in RPBE, 3 runs (146 atoms): 1,312 to 2,343 s each on 16 vCPUs (AMD EPYC, Intel Xeon).", "RPBE single point in VASP, after a rough start in RPBE, 3 runs (146 atoms): 860 to 1,251 s each on 16 vCPUs (AMD EPYC, Intel Xeon).", "r²SCAN+rVV10 force constants by finite differences in VASP, 3 runs (146 atoms): 6,662 to 16,029 s each on 32 vCPUs (AMD EPYC).", "search for the lowest product with the learned potential PET-MAD and D3(BJ) (146 atoms): 551 s on 16 vCPUs (AMD EPYC)."]}